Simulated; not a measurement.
{"formula": "LaPtSb", "space_group": "P6_3/mmc", "property": "band gap", "method": {"name": "HSE06, without phonons or spin–orbit coupling, but for the values that name the coupling", "program": "dft", "known_error": "In our tests HSE06 closed several narrow gaps, of up to 0.3 eV, and an optical one of 0.75 eV. A zero can also be false where the real crystal has a lower symmetry."}, "values": {"band_gap_eV": 0.0, "band_gap_with_spin_orbit_eV": 0.0}, "structure": {"cell": {"a": 4.573, "c": 16.656}, "sites": [["La", "2a", 0, 0, 0], ["La", "2b", 0, 0, 0.25], ["Pt", "4f", "1/3", "2/3", 0.1324], ["Sb", "4f", "1/3", "2/3", 0.6202]], "relaxed_in": "r²SCAN+rVV10", "starting_structure": "a calculated one from the Alexandria database"}, "ground_state": {"method": "r²SCAN+rVV10", "program": "dft", "energy_above_hull_meV_per_atom": 0, "band_gap_eV": 0.0, "band_gap_with_spin_orbit_eV": 0.0, "magnetic_order": "none"}, "notes_on_the_results": {"notes": ["The valence and conduction bands overlap, by at least 0.59 eV.", "When HSE06 is made self-consistent with spin–orbit coupling, any gap is still under 0.05 eV."]}, "run_times": {"this_property": ["HSE06 single point with band energies (12 atoms, 72 k-points, bands at 3 k-points): 48 s on 16 vCPUs (AMD EPYC).", "HSE06+SOC single point with band energies (12 atoms, 72 k-points, bands at 1 k-point): 3.3 min on 32 vCPUs (AMD EPYC).", "Together these used 2.0 vCPU-hours."]}}